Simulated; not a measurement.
{"formula": "GaAlN2", "space_group": "I-42d", "property": "point defect", "of": {"defect": "Mg on Ga's site"}, "method": {"name": "DD-RSH-CAM supercell at one k-point, with the atoms held where r²SCAN left them after a search in PBEsol, and corrected for its size", "program": "VASP 6.6.1, with our DFT code for the band gap and the permittivities, and pydefect 0.10.1 for the correction", "known_error": "Four deep acceptors' levels were 0.4 to 1.2 eV deeper than measured."}, "notes": ["Charges from +1 to −1 were calculated, in a supercell of 80 atoms whose images lie 9.9 Å apart. There, at one mean-value k-point, away from Γ, VASP relaxed seven defect structures with PBEsol, and then, with r²SCAN, the best at each charge that the defect held. A relaxation stops, often at its first step in the second functional, once it is predicted to gain under 4 meV more in the first or 8 meV in the second, and that gain is counted. One that runs out of steps may have up to 50 meV left. The size correction (after Kumagai and Oba) uses a static permittivity of 8.9.", "Only the nearest neighbours are listed, so longer bonds may be left out.", "The remaining notes are on the crystal's structure and ground state.", "The gap in r²SCAN is typically 20 to 30% too narrow, by our tests."], "caution": "The crystal's structure or ground state is in some doubt; see the notes after the results.", "structure": {"cell": {"a": 4.432, "c": 8.871}, "sites": [["Ga", "4a", 0, 0, 0], ["Al", "4b", 0, 0, 0.5], ["N", "8d", 0.2626, 0.25, 0.125]], "relaxed_in": "r²SCAN", "starting_structure": "a calculated one from the Alexandria database"}, "values": {"host_band_gap_eV": 4.87, "stable_charges": [0, -1], "further_charges_may_be_stable": true, "transition_levels": [{"charges": "0/-1", "above_valence_band_eV": 1.06, "below_conduction_band_eV": 3.81}]}, "ground_state": {"method": "r²SCAN", "program": "our DFT code", "energy_above_hull_meV_per_atom": 14, "magnetic_order": "none"}, "notes_on_the_results": {"notes": ["VASP then ran DD-RSH-CAM on three of the defect's structures and on the perfect cell, with the atoms held. Those are the states that were stable in r²SCAN or might become so, and the hybrid hasn't tested any other charge. The valence-band top is the perfect cell's highest level, moved by r²SCAN's step from its k-point to the true top, and the gap of 4.9 eV is DD-RSH-CAM's by our DFT code. DD-RSH-CAM's share of exact exchange falls from 100% at short range to 21% at long range, which is the inverse of the crystal's electronic permittivity, and is half way between at 0.3 Å.", "As the Fermi level rises through the gap, the defect's charge goes from 0 to −1. (0/−1) lies 1.06 eV above the valence-band top and 3.81 eV below the conduction-band bottom. No positive state was found to be stable in the gap (but no starting structure put a second hole into the first one's distortion).", "Counting from the valence-band top, the study from r²SCAN's energies, in HSE06's gap of 4.2 eV, has (0/−1) at 0.83 eV. That puts (0/−1) 3.40 eV below HSE06's conduction-band bottom. That study's energy at a charge of 0 isn't plain r²SCAN's, whose self-interaction tends to spread a carrier. The trapped hole's energy is taken from its orbital, as calculated in the same structure without that carrier.", "At a charge of −1, it has 4 N at 2.04 Å, where Ga had 4 N at 1.95 Å. At a charge of 0, with one unpaired electron and 63% of the atoms' spin on one N, it has 4 N at 2.01 to 2.18 Å, where Ga had 4 N at 1.95 Å.", "With self-interaction taken out, the study in r²SCAN traps a hole 0.83 eV from the valence-band top, at a charge of 0. Methods can differ by half an eV or more on such a carrier, even on one structure.", "The remaining notes are on the crystal's structure and ground state.", "Another structure of this formula, one from the Materials Project in space group P3m1, lies 6 meV per atom below the crystal."]}, "run_times": {"this_property": ["Our DFT code, r²SCAN DFPT permittivity and Born charges with their ground state (8 atoms, 5×5×5 k-mesh, further k-points of its own for the field's response): 15 s on 4 vCPUs (AMD EPYC).", "Our DFT code, RPA@r²SCAN dielectric matrix at one q-point with its ground state (8 atoms, 9 k-points, 782 empty bands, 150 eV screening cutoff): 11 s on 4 vCPUs (AMD EPYC).", "Our DFT code, DD-RSH-CAM single point (8 atoms, 75 k-points): 11 s on 16 vCPUs (AMD EPYC).", "Our DFT code, DD-RSH-CAM's screened stand-in single point with band energies (8 atoms, 75 k-points, bands at 1 k-point): 15 s on 16 vCPUs (AMD EPYC).", "Our DFT code, r²SCAN single point (8 atoms, 5×5×5 k-mesh): 5 s on 4 vCPUs (AMD EPYC).", "Our DFT code, HSE06 single point with band energies (8 atoms, 75 k-points, bands at 1 k-point): 14 s on 16 vCPUs (AMD EPYC).", "Our DFT code, r²SCAN single point with band energies (8 atoms, 245 k-points, bands at 4 k-points): 5 s on 4 vCPUs (AMD EPYC).", "Our DFT code, r²SCAN DFPT Γ-point phonons, permittivity and Born charges with their ground state (8 atoms, 5×5×5 k-mesh, further k-points of its own for the field's response): 22 s on 4 vCPUs (AMD EPYC).", "pydefect, finite-size charge corrections, 10 runs: 2 to 3 s each on 4 vCPUs, summing to 23 s.", "Its runs, timed or not, include those on the perfect crystal, and the semilocal search for the defect's structures."]}}